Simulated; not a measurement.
{"material": "amorphous SiO₂/largely crystalline HfO₂ with an oxide layer of 50% Hg and 50% Zr", "family": "dipole layers between amorphous silica and largely crystalline hafnia", "design": {"dopant": "Zr", "codopant": "Hg", "share": 50}, "added_cations_1e14_per_cm2": {"Hg": 3.63, "Zr": 3.63}, "method": "Learned potentials made this structure. NEP89 quenched the two films, and PET-MAD relaxed them, and then, with every mass set to 25 u, melted the middle of the stack at 5000 K, held it at 3200 K for 4.5 ps, cooled it to 1400 K in 9 ps and then to 100 K, and relaxed it. r²SCAN at 500 eV (PAW, Γ point, dipole correction) then relaxed it for up to 12 steps, towards 0.12 eV/Å. Atoms tagged 0 stayed where the potentials put them, and those tagged 2 moved as one body. The undoped stacks' and crystalline oxides' values were calculated beforehand in the DFT code, with the same PAW files. A threshold shift is the vacuum step of a blank, which is the same stack with a layer of HfO₂, less this stack's.", "check_against_measurements": "This method missed its check: for six elements, differences between mean shifts were 0.32 V off, where 0.25 was allowed and predicting no change gives 0.44. That supports a large change's direction, and not its size. The other quantities are unchecked. No measured shift was compared for Hg. No measured shift was compared for Zr.", "limits": "There is no silicon channel, gate metal or fixed charge, and the layer was put at the interface by hand. The potentials have no explicit long-range electrostatics. PET-MAD's energies favour large dipoles more than r²SCAN's do, so it probably exaggerates differences between layers. The slab's free faces can set its gap. The melt's height is fixed by an assumed volume for each oxide, which the added thickness mostly repeats.", "note": "This is one small glass. Its step scatters from glass to glass by 0.6 to 1.2 V, depending on the layer, so only the mean of many is a prediction. A state's shares are as the DFT code divides it among the atoms, and another division would give other shares.", "zero_of_the_shifts": "The blank only adds HfO₂ to HfO₂, which should shift nothing, yet its vacuum step lies 0.26 ± 0.05 V from that of the stack with no layer, for an unknown cause. So the zero of these shifts is unsure by about that much, and those from the blank were mostly more negative than the measured ones.", "r2SCAN": {"vacuum_step_hafnia_less_silica_eV": -0.658, "slab_gap_eV": 1.754, "highest_filled_state_shares": {"O": 0.95, "Si": 0.0, "Hf": 0.05, "Zr": 0.0, "Hg": 0.0}, "lowest_empty_state_shares": {"O": 0.96, "Si": 0.01, "Hf": 0.02, "Zr": 0.01, "Hg": 0.0}, "threshold_shift_V": -0.693, "largest_force_left_eV_per_angstrom": 0.62, "dopants": {"Hg": {"effective_coordination_number": 1.85, "oxygen_bond_angstrom": 2.133, "share_of_its_oxygens_on_Si": 0.62, "share_of_its_oxygens_on_Hf": 0.25}, "Zr": {"effective_coordination_number": 5.14, "oxygen_bond_angstrom": 2.068, "share_of_its_oxygens_on_Si": 0.5, "share_of_its_oxygens_on_Hf": 0.6}}, "Si_O_Si_bridges": 40, "oxygens_on_one_Si": 16, "O_O_bonds": 0}, "structure_from_the_learned_potentials": {"cell_angstrom": [10.5, 10.5, 29.0], "elements": "O O O O Si O O Si O Si O Si O O O O O Si Si O O Si Si Si O Si O O O Si O O O Si Si O O O Si O Si O O Si O Si O O Si O O O O O Si O O O O O O Si O Si Si O O O Si O O Si O O Hf O O O O O Hf O Hf Hf O O O Hf Hf O Hf Hf O O Hf Hf O O O O O O O O O Hf O O Hf Hf O O O O O O O Hf O O O Hf Hf Hf O Hf Hf O O O Hf O O O Hf O O O Hf O Hf O Hf O O Zr O O O Hg O Hg O O Zr O Zr O O Hg O O Zr Hg", "tags": "11101010110011101010101001111111010100000111000000000001100111001111000111221212221211212222211111112212122121221211212111211122221221122111212211111111111111111111", "positions_angstrom": [[2.08, 3.494, 11.46], [7.486, 7.942, 9.878], [10.19, 2.321, 12.427], [5.884, 2.443, 5.586], [9.758, 3.891, 16.355], [0.564, 1.267, 5.501], [1.692, 0.948, 12.93], [8.22, 1.629, 8.386], [9.057, 6.107, 9.367], [3.339, 4.35, 10.875], [4.979, 0.571, 7.352], [3.121, 4.092, 7.769], [6.201, 8.171, 12.142], [0.466, 9.292, 9.67], [1.891, 7.495, 12.789], [8.508, 2.124, 5.347], [5.493, 8.763, 15.448], [9.2, 8.319, 5.963], [1.441, 8.155, 9.113], [8.0, 7.351, 5.357], [5.591, 0.907, 9.976], [5.835, 0.018, 8.605], [6.524, 7.123, 10.965], [1.862, 1.843, 8.863], [3.276, 1.653, 5.717], [4.383, 7.828, 9.121], [8.294, 2.148, 9.91], [3.238, 4.755, 9.278], [10.028, 6.948, 11.898], [2.966, 6.34, 13.221], [10.331, 4.506, 10.845], [1.024, 6.682, 9.696], [7.012, 6.582, 7.634], [10.239, 6.099, 10.511], [3.934, 6.487, 6.256], [2.974, 8.39, 9.66], [9.583, 1.3, 7.583], [5.411, 6.386, 5.562], [4.66, 1.943, 6.536], [0.157, 7.94, 5.314], [6.974, 6.236, 6.033], [10.478, 9.359, 13.147], [3.134, 1.517, 9.795], [0.496, 3.056, 11.261], [1.915, 0.639, 7.772], [9.534, 1.0, 5.98], [1.792, 3.168, 7.901], [2.84, 7.321, 5.397], [8.152, 7.243, 8.595], [7.395, 0.229, 8.198], [2.162, 9.77, 5.511], [4.149, 7.168, 7.698], [7.429, 4.682, 5.715], [3.195, 5.057, 6.481], [1.643, 8.293, 5.894], [4.215, 1.04, 12.242], [5.141, 6.846, 10.124], [9.048, 9.944, 5.712], [7.467, 2.858, 7.628], [7.078, 5.688, 11.47], [3.505, 5.608, 11.85], [3.157, 1.127, 13.55], [4.41, 3.12, 7.625], [1.981, 0.748, 6.126], [4.416, 1.698, 10.75], [0.635, 2.046, 9.922], [5.385, 9.042, 8.838], [9.821, 2.706, 15.271], [7.337, 3.072, 6.02], [9.196, 7.953, 7.566], [1.437, 8.235, 7.491], [0.293, 7.771, 13.147], [0.734, 4.666, 16.392], [1.2, 0.442, 15.58], [2.367, 0.422, 23.258], [0.614, 6.82, 23.682], [5.94, 3.45, 18.16], [2.37, 9.668, 21.674], [7.802, 3.052, 20.055], [5.868, 9.676, 21.67], [9.366, 0.423, 23.256], [5.867, 7.149, 21.871], [9.537, 4.396, 19.6], [5.867, 0.425, 23.254], [7.6, 8.43, 19.984], [6.379, 0.107, 13.934], [5.867, 1.899, 21.864], [7.672, 6.627, 17.338], [7.618, 8.262, 22.154], [7.618, 4.38, 23.627], [5.867, 5.675, 23.259], [0.619, 3.008, 22.156], [4.118, 4.379, 23.631], [1.385, 8.798, 17.647], [5.811, 9.152, 19.147], [2.271, 4.48, 19.395], [3.289, 2.43, 14.492], [4.074, 8.57, 17.709], [4.17, 8.452, 20.099], [2.869, 3.392, 17.726], [0.617, 4.378, 23.627], [9.368, 7.144, 21.861], [4.006, 3.082, 20.042], [7.62, 6.822, 23.681], [6.938, 1.386, 16.649], [7.618, 3.012, 22.153], [2.367, 7.141, 21.868], [4.245, 5.026, 15.975], [4.116, 8.26, 22.158], [5.741, 4.962, 19.489], [7.618, 9.63, 23.629], [0.616, 9.628, 23.625], [5.718, 6.506, 18.109], [2.367, 1.891, 21.866], [3.603, 0.714, 17.308], [2.459, 6.297, 17.726], [4.115, 6.821, 23.686], [4.512, 7.015, 16.289], [9.368, 1.894, 21.866], [7.821, 5.555, 19.12], [3.855, 5.706, 19.78], [2.536, 7.776, 19.087], [4.117, 3.011, 22.156], [2.64, 9.809, 16.33], [2.574, 7.812, 15.653], [4.443, 2.126, 18.363], [2.367, 5.671, 23.259], [5.867, 4.427, 21.672], [4.116, 1.571, 23.682], [4.118, 9.629, 23.631], [2.667, 3.979, 15.676], [7.616, 1.572, 23.68], [9.365, 9.672, 21.671], [9.303, 3.216, 17.838], [7.75, 1.83, 18.442], [9.368, 4.421, 21.67], [0.617, 1.569, 23.685], [0.683, 8.372, 20.03], [9.424, 8.95, 19.214], [5.916, 0.66, 19.037], [9.367, 5.674, 23.253], [8.924, 10.35, 15.124], [0.618, 8.257, 22.153], [2.369, 4.42, 21.675], [6.518, 6.498, 15.663], [10.363, 0.932, 14.246], [2.265, 5.243, 14.171], [3.525, 10.233, 14.326], [8.956, 0.287, 18.701], [6.572, 4.678, 14.65], [4.635, 3.302, 10.964], [1.049, 10.281, 11.31], [0.568, 5.642, 19.335], [9.514, 7.606, 17.635], [0.831, 7.006, 16.465], [0.671, 3.208, 20.051], [5.097, 9.03, 13.568], [4.268, 7.076, 13.892], [8.716, 5.149, 16.298], [7.615, 3.946, 10.568], [7.093, 8.788, 17.49], [10.499, 7.205, 14.652], [7.167, 10.116, 15.842], [6.516, 2.241, 13.937]]}, "structure_after_r2SCAN": {"cell_angstrom": [10.5, 10.5, 29.0], "elements": "O O O O Si O O Si O Si O Si O O O O O Si Si O O Si Si Si O Si O O O Si O O O Si Si O O O Si O Si O O Si O Si O O Si O O O O O Si O O O O O O Si O Si Si O O O Si O O Si O O Hf O O O O O Hf O Hf Hf O O O Hf Hf O Hf Hf O O Hf Hf O O O O O O O O O Hf O O Hf Hf O O O O O O O Hf O O O Hf Hf Hf O Hf Hf O O O Hf O O O Hf O O O Hf O Hf O Hf O O Zr O O O Hg O Hg O O Zr O Zr O O Hg O O Zr Hg", "tags": "11101010110011101010101001111111010100000111000000000001100111001111000111221212221211212222211111112212122121221211212111211122221221122111212211111111111111111111", "positions_angstrom": [[2.074, 3.546, 11.409], [7.496, 7.932, 9.881], [10.287, 2.196, 12.35], [5.884, 2.443, 5.586], [10.188, 3.692, 16.042], [0.564, 1.267, 5.501], [1.899, 0.842, 12.793], [8.22, 1.629, 8.386], [9.007, 6.042, 9.316], [3.353, 4.378, 10.848], [4.979, 0.571, 7.352], [3.121, 4.092, 7.769], [6.22, 8.062, 12.099], [0.424, 9.185, 9.67], [1.805, 7.512, 12.477], [8.508, 2.124, 5.347], [5.796, 8.745, 15.068], [9.2, 8.319, 5.963], [1.419, 8.073, 9.096], [8.0, 7.351, 5.357], [5.66, 1.002, 9.907], [5.835, 0.018, 8.605], [6.536, 7.048, 10.902], [1.862, 1.843, 8.863], [3.276, 1.653, 5.717], [4.369, 7.803, 9.125], [8.336, 2.12, 9.91], [3.25, 4.784, 9.262], [9.911, 6.929, 11.778], [2.893, 6.47, 13.069], [10.274, 4.456, 10.844], [0.989, 6.581, 9.622], [7.012, 6.582, 7.634], [10.192, 6.034, 10.438], [3.934, 6.487, 6.256], [2.941, 8.288, 9.69], [9.583, 1.3, 7.583], [5.411, 6.386, 5.562], [4.66, 1.943, 6.536], [0.157, 7.94, 5.314], [6.974, 6.236, 6.033], [10.441, 9.366, 12.97], [3.149, 1.542, 9.792], [0.51, 3.034, 11.211], [1.915, 0.639, 7.772], [9.534, 1.0, 5.98], [1.792, 3.168, 7.901], [2.84, 7.321, 5.397], [8.152, 7.243, 8.595], [7.395, 0.229, 8.198], [2.162, 9.77, 5.511], [4.149, 7.168, 7.698], [7.429, 4.682, 5.715], [3.195, 5.057, 6.481], [1.643, 8.293, 5.894], [4.39, 0.984, 12.129], [5.158, 6.782, 10.071], [9.048, 9.944, 5.712], [7.467, 2.858, 7.628], [7.084, 5.633, 11.441], [3.561, 5.62, 11.856], [3.33, 1.2, 13.411], [4.41, 3.12, 7.625], [1.981, 0.748, 6.126], [4.475, 1.748, 10.674], [0.635, 2.031, 9.89], [5.324, 9.082, 8.962], [9.95, 2.582, 14.932], [7.337, 3.072, 6.02], [9.196, 7.953, 7.566], [1.437, 8.235, 7.491], [0.234, 7.785, 12.937], [1.213, 4.287, 16.135], [1.487, 0.441, 15.468], [3.082, -0.103, 22.813], [1.33, 6.296, 23.237], [6.665, 3.29, 17.876], [3.085, 9.144, 21.229], [8.572, 2.607, 19.652], [6.583, 9.151, 21.226], [10.081, -0.102, 22.811], [6.582, 6.624, 21.426], [10.226, 4.113, 19.208], [6.582, -0.099, 22.81], [8.268, 8.004, 19.551], [6.82, 0.154, 13.655], [6.582, 1.374, 21.42], [8.241, 6.516, 17.084], [8.333, 7.738, 21.709], [8.333, 3.855, 23.182], [6.582, 5.15, 22.814], [1.334, 2.483, 21.711], [4.833, 3.854, 23.186], [2.003, 8.174, 16.893], [6.448, 8.85, 18.949], [2.955, 3.83, 19.086], [3.453, 2.562, 14.21], [4.526, 8.241, 17.358], [4.846, 7.895, 19.676], [3.701, 3.133, 17.262], [1.332, 3.853, 23.182], [10.083, 6.619, 21.416], [4.704, 2.633, 19.594], [8.335, 6.298, 23.236], [7.076, 1.19, 16.497], [8.333, 2.488, 21.708], [3.082, 6.616, 21.423], [4.949, 5.021, 15.14], [4.831, 7.736, 21.713], [6.391, 4.736, 19.152], [8.333, 9.105, 23.184], [1.331, 9.103, 23.18], [6.299, 6.265, 17.754], [3.082, 1.366, 21.422], [4.049, 0.419, 17.215], [3.168, 5.914, 16.832], [4.83, 6.296, 23.241], [5.143, 6.9, 15.932], [10.083, 1.369, 21.422], [8.457, 5.247, 18.813], [4.339, 5.352, 19.205], [3.257, 7.118, 18.617], [4.832, 2.487, 21.711], [2.975, 9.842, 16.072], [2.96, 7.858, 15.266], [5.29, 1.767, 17.894], [3.082, 5.147, 22.815], [6.582, 3.902, 21.228], [4.832, 1.046, 23.237], [4.834, 9.105, 23.186], [3.302, 4.104, 15.545], [8.331, 1.048, 23.235], [10.08, 9.147, 21.226], [9.825, 2.964, 17.473], [8.419, 1.5, 18.081], [10.083, 3.896, 21.225], [1.332, 1.044, 23.24], [1.467, 7.972, 19.467], [10.115, 8.683, 18.999], [6.569, 0.339, 18.801], [10.082, 5.149, 22.809], [9.244, 10.325, 15.138], [1.333, 7.733, 21.708], [3.084, 3.895, 21.23], [7.168, 6.554, 15.325], [10.595, 0.816, 14.081], [2.285, 5.511, 14.207], [3.829, 10.399, 14.264], [9.618, -0.026, 18.374], [7.222, 4.786, 14.153], [4.643, 3.338, 10.95], [1.183, 10.263, 11.165], [1.41, 5.219, 18.843], [10.094, 7.356, 17.404], [1.12, 6.498, 15.98], [1.277, 2.757, 19.581], [5.377, 9.36, 13.277], [4.043, 7.452, 13.791], [9.367, 5.106, 16.019], [7.6, 3.898, 10.519], [7.521, 8.595, 17.152], [10.605, 7.172, 14.435], [7.448, 9.959, 15.613], [7.223, 2.303, 13.513]]}, "run_times": ["melt and quench of 2 cells with the learned potential PET-MAD, 64 runs (164 atoms): 2,432 to 6,068 s each on 4 vCPUs (AMD EPYC, Intel Xeon).", "r²SCAN relaxation, 117 runs (164 atoms): 139 to 2,108 s each on 16 vCPUs (AMD EPYC, Intel Xeon).", "HSE06 single point, 2 runs (164 atoms): 415 to 482 s each on 16 vCPUs (AMD EPYC)."]}